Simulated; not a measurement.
{"formula": "Gd2Co3Si5", "space_group": "Ibam", "property": "orbital make-up of the electronic states", "method": {"name": "r²SCAN, with Löwdin's projections of the states", "program": "our DFT code", "known_error": "In our tests on 61 crystals, our DFT code and VASP agreed within 0.05 eV on a centre and 1 point on a share nine times in ten, but another choice of orbitals often changes a share by 10 to 60% of itself, and typically moves a centre by 0.1 eV, or by 0.3 for an early metal's d and 0.7 for a metal's p."}, "notes": ["Our DFT code projects the states on free atoms' orbitals, made orthogonal by Löwdin's method, and our own script averages over energy, so counts and shares are approximate.", "A shell's centre is the mean energy of the middle 80% of its filled states, over all its element's atoms, and its marks are the means around their 10% and 90% points. Its count includes its share of the bonds, so a formally empty shell has one too.", "r²SCAN puts Gd's filled 4f states about 3 eV too high, and its empty ones too low.", "Energies are from the Fermi level, and states are counted down to −12 eV, or −17 for Gd 5d and Si 3p. A shell may have gaps between its marks, so its centre is a mean and needn't be a level. Weight in a distant band can pull a mark far out, and the centre too.", "Densities of states are of both spins, and are converged to about 5%, except beside narrow peaks and in dips. Those at the Fermi level are averaged over about 0.1 eV, so beside a steep edge they take in its tail.", "The rest of the states lies in shells that aren't named, such as most elements' outer s, or in no orbital, as between the atoms. Most metals' empty p shells aren't projected on, so their neighbours' counts and shares take in part of that weight.", "The d shell of Gd is wide enough to take in part of the neighbours' states, so its weight in the filled states and at the Fermi level can be too high.", "These states are calculated without spin–orbit coupling, which would split Gd 4f.", "The remaining notes are on the crystal's structure and ground state.", "r²SCAN puts the magnetic metals Cr, Fe and Co too low in energy beside many of their compounds, so one that has been made can seem unstable, most of all where that element is among its competing phases.", "r²SCAN can give a metal moments that are too large, or that the real one lacks, and can choose the wrong order."], "caution": "The crystal's structure or ground state is in some doubt; see the notes after the results.", "structure": {"cell": {"a": 9.497, "b": 11.284, "c": 5.545}, "sites": [["Gd", "8j", 0.2345, 0.3669, 0], ["Co", "4a", 0, 0, 0.25], ["Co", "8j", 0.1088, 0.6374, 0], ["Si", "4b", 0.5, 0, 0.25], ["Si", "8g", 0, 0.2286, 0.25], ["Si", "8j", 0.1553, 0.1009, 0]], "relaxed_in": "r²SCAN", "starting_structure": "a calculated one from the Open Quantum Materials Database"}, "values": {"filled_shells": {"Gd 5d": {"electrons_per_atom": 2.5, "centre_eV": -3.1, "lower_mark_eV": -8.3, "upper_mark_eV": -0.6}, "Gd 4f": {"electrons_per_atom": 7.1, "centre_eV": -4.68, "lower_mark_eV": -4.8, "upper_mark_eV": -4.5}, "Co 3d": {"electrons_per_atom": 8.0, "centre_eV": -1.84, "lower_mark_eV": -3.7, "upper_mark_eV": -0.7}, "Si 3p": {"electrons_per_atom": 2.8, "centre_eV": -3.8, "lower_mark_eV": -8.0, "upper_mark_eV": -1.1}}, "states_at_the_fermi_level_per_eV_per_atom": 0.49, "mean_states_per_eV_per_atom_in_ranges_from_the_fermi_level": {"−1.5 to 0 eV": 0.98, "−0.3 to 0 eV": 0.53, "0 to 0.3 eV": 0.43, "0 to 1.5 eV": 0.31}, "shares_at_the_fermi_level_percent": {"Co 3d": 46, "Si 3p": 24, "Gd 5d": 20, "Gd 4f": 1, "the rest": 9}, "states_at_the_fermi_level_per_eV_per_atom_of_its_element": {"Gd 5d": 0.49, "Gd 4f": 0.034, "Co 3d": 0.75, "Si 3p": 0.24}}, "ground_state": {"method": "r²SCAN", "program": "our DFT code", "energy_above_hull_meV_per_atom": 6, "magnetic_order": "antiferromagnetic", "kind_of_order_is_decided_in_this_method": false}, "notes_on_the_results": {"notes": ["Within 1.5 eV of the Fermi level the density of states, per eV and atom and averaged over about 0.1 eV, is highest (1.95) at −1.45 eV. It stays above half of that from −1.68 to −0.93 eV, which reaches beyond those 1.5 eV. Within 1.5 eV of the Fermi level it is lowest (0.20) at +0.45 eV.", "The remaining notes are on the crystal's structure and ground state.", "The crystal lies 6 meV per atom above another structure of this formula, one built by analogy with a form of Tb₂Co₃Si₅, in space group C2/c.", "The magnetic order is undecided, since the lowest states are too close to rank with confidence."]}, "run_times": {"this_property": ["Our DFT code, r²SCAN single point with density of states (40 atoms, 112 k-points, 504-point k-mesh for the density of states, spin-polarised): 8.3 min on 16 vCPUs (AMD EPYC)."]}}